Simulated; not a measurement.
{"formula": "BaNi2Al9", "space_group": "P6/mmm", "property": "optical response and colour of a metal", "method": {"name": "r²SCAN", "program": "dft", "known_error": "In our tests on 21 metals, its reflectance near 633 nm missed the measured one by 4 percentage points in the median, but by 19 to 28 in copper, TiN and AuAl₂, and in an earlier test by 38 in VN."}, "notes": ["The spectrum is that of independent particles, without local fields or spin–orbit coupling. The free electrons' damping isn't calculated, but taken as 0.1 eV. The transitions between bands are smeared by 0.1 eV, and their lifetimes, which would smooth peaks and dips, are left out.", "A reflectance is a flat surface's at normal incidence, and the colour is that of its mirror reflection in daylight. They and ε are means over polarisations. The film is free-standing and has that mean ε, and the sunlight is AM1.5G. The sphere is far smaller than the wavelength, and a value for a range is a mean over photon energy.", "The lowest plasmon is taken as the first energy at which ε₁ rises through zero with an ε₂ under 2, or under 5 if that zero is sharp. The strongest peak of energy loss can lie far higher. Over 8 eV ε₁ often grazes zero, so the plasmon can be many eV wide, and another zero could have counted. Its energy hasn't been tested against measurement."], "values": {"unscreened_plasma_energy_of_free_electrons_eV": 4.12, "least_unscreened_plasma_energy_over_polarisations_eV": 3.86, "polarisation_of_plasmon_and_onset": "along c", "lowest_plasmon_eV": 13.48, "interband_onset_eV": null, "reflectance_percent": {"450 nm": 63, "550 nm": 64, "633 nm": 65, "650 nm": 65}, "permittivity_at_633_nm": {"ε1": -5.5, "ε2": 37}, "interband_ε2": {"0.5 eV": 52, "0.75 eV": 28, "1 eV": 20, "1.25 eV": 31, "1.5 eV": 34, "2 eV": 35, "3 eV": 19, "5 eV": 5.9}, "plasmonic_quality_−ε1/ε2_at_633_nm": 0.15, "colour_CIELAB": {"L*": 84, "a*": 0, "b*": 1, "C*": 1}, "sunlight_absorbed_by_an_opaque_piece_percent": 37, "daylight_through_a_10_nm_film_percent": 13, "width_of_hyperbolic_range_eV": 0.0, "absorption_of_a_small_sphere_in_water_um2_per_um3": {"400 to 700 nm": 10, "700 to 1350 nm": 3.6}, "mean_interband_ε2_from_800_to_2500_nm": 30}, "structure": {"cell": {"a": 7.906, "c": 3.955}, "sites": [["Ba", "1a", 0, 0, 0], ["Ni", "2c", "1/3", "2/3", 0], ["Al", "3f", 0.5, 0, 0], ["Al", "6m", 0.2145, 0.429, 0.5]], "relaxed_in": "r²SCAN", "starting_structure": "a calculated one from the Materials Project"}, "ground_state": {"method": "r²SCAN", "program": "dft", "energy_above_hull_meV_per_atom": 0, "magnetic_order": "none"}, "notes_on_the_results": {"notes": ["The free electrons' plasma energy is 4.12 eV (3.9 across c and 4.6 along c). The plasmon is given for light polarised along c, where the crystal conducts best. That polarisation's ε₁ first rises through zero at 0.96 eV, but with an ε₂ of 20 that is too damped to count as a plasmon. The lowest zero that is sharp, or has little loss, is the plasmon at 13.48 eV.", "Up to 8 eV, the mean ε₂ of the transitions between bands has a local peak of 44 at 1.8 eV. For light polarised along c, the ε₂ of the transitions between bands is already over 1 at 0.3 eV, the lowest energy that is looked at, so no onset is given. A clear window, in which it stays under 1 just above the plasmon, is looked for only where the plasmon lies under 5 eV.", "At 633 nm, by axis, ε is −8.4 + 43i across c and 0.38 + 26i along c. Depending on the polarisation, it reflects 68% across c and 57% along c, a contrast of 11 points.", "The absorption of a small sphere of it in water has no strong, clear peak between 0.5 and 5 eV, but rises to 74 μm² per μm³ by 5 eV. The sphere's plasmon needs ε₁ near −3.5 and a small ε₂.", "From 2.49 eV to 3.07 eV, ε₁ is negative for one polarisation and positive for another, and that is the widest of several such stretches. But to count as hyperbolic it has to be larger in size than ε₂ in both, and no such range is 0.05 eV wide. Within that stretch it comes nearest at 2.96 eV, where ε is −12 + 17i across c and 2.9 + 22i along c."]}, "run_times": {"this_property": ["r²SCAN single point with independent-particle optics (12 atoms, 396 k-points, 78 empty bands): 22 min on 4 vCPUs (AMD EPYC)."]}}